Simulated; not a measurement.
{"formula": "Nb9O21(PO4)", "space_group": "I-4", "property": "point defect", "of": {"defect": "O vacancy", "site": ["O", "8g", 0.1753, 0.7799, 0.0175]}, "method": {"name": "DD-RSH-CAM supercell at one k-point, with the atoms held where r²SCAN left them after a search in PBEsol, and corrected for its size", "program": "VASP 6.6.1, with our DFT code for the band gap and the permittivities, and pydefect 0.10.1 for the correction", "known_error": "Seven anion vacancies' levels were 0.2 eV from measured ones on average."}, "notes": ["A shallow level's depth isn't the hybrid's own, since the model takes its mass and permittivity from the study in r²SCAN.", "The remaining notes are on the crystal's structure and ground state.", "The gap in r²SCAN is typically 20 to 30% too narrow, by our tests."], "caution": "Some of these results are doubtful; see the notes after them.", "values": {"host_band_gap_eV": 4.79, "stable_charges": [2, 1, 0], "further_charges_may_be_stable": true, "transition_levels": [{"charges": "+2/+1", "above_valence_band_eV": 4.79, "below_conduction_band_eV": 0.0, "kind": "shallow donor"}, {"charges": "+1/0", "above_valence_band_eV": 4.79, "below_conduction_band_eV": 0.0, "kind": "shallow donor"}]}, "structure": {"cell": {"a": 15.671, "c": 3.823}, "sites": [["Nb", "2a", 0, 0, 0], ["Nb", "8g", 0.1093, 0.2181, -0.0068], ["Nb", "8g", 0.1131, 0.6709, -0.0036], ["P", "2c", 0, 0.5, 0.25], ["O", "2b", 0, 0, 0.5], ["O", "8g", 0.0106, 0.7198, -0.0097], ["O", "8g", 0.0508, 0.4352, 0.469], ["O", "8g", 0.053, 0.116, -0.0023], ["O", "8g", 0.1128, 0.252, 0.4912], ["O", "8g", 0.1554, 0.3553, -0.0095], ["O", "8g", 0.1753, 0.7799, 0.0175]], "relaxed_in": "r²SCAN", "starting_structure": "a measured one from the Crystallography Open Database"}, "ground_state": {"method": "r²SCAN", "program": "our DFT code", "energy_above_hull_meV_per_atom": 0, "magnetic_order": "none"}, "notes_on_the_results": {"notes": ["By its imaginary polar vibration the perfect crystal would distort at 0 K, and these numbers are for the undistorted form.", "Charges from +2 to 0 were calculated, in a supercell of 105 atoms whose images lie 11.5 Å apart. There, at one mean-value k-point, away from Γ, VASP relaxed eight defect structures with PBEsol, and then, with r²SCAN, the best at each charge that the defect held. A relaxation stops, often at its first step in the second functional, once it is predicted to gain under 4 meV more in the first or 8 meV in the second, and that gain is counted. One that runs out of steps may have up to 50 meV left. The size correction (after Kumagai and Oba) uses a static permittivity taken as 49 to over 200 by axis. In our DFT code's perturbation theory with r²SCAN a polar vibration is imaginary, at 150i cm⁻¹, so the crystal has no static permittivity of its own, and that vibration is taken as real and very soft. Of three sites it is on the one that is lowest at a charge of +2, by 0.13 and 0.25 eV in PBEsol. Its other charges were started only there, and on another site its levels may differ. Of the seven sites that O has, only three were calculated.", "VASP then ran DD-RSH-CAM on two of the defect's structures and on the perfect cell, with the atoms held. Those are the states that were stable in r²SCAN or might become so, and the hybrid hasn't tested any other charge. The valence-band top is the perfect cell's highest level, moved by r²SCAN's step from its k-point to the true top, and the gap of 4.8 eV is DD-RSH-CAM's by our DFT code. DD-RSH-CAM's share of exact exchange falls from 100% at short range to 20% at long range, which is the inverse of the crystal's electronic permittivity, and is half way between at 0.4 Å. Where a band edge is made of d levels whose shell isn't full, DD-RSH-CAM's gap can be far too wide: by 1 to 3 eV in the monoxides from MnO to NiO (Liu et al., 2020, J. Phys.: Condens. Matter 32, 015502). In our tests it is 0.7 eV too wide in TiO₂, whose shell is empty, and in LiCoO₂, whose cobalt has no moment, it is 6.5 eV where HSE06 gives 4.2.", "As the Fermi level rises through the gap, the defect's charge goes from +2 to +1, then 0. (+2/+1) is shallow: no deeper state of its electron was found, and a hydrogen-like model with a calculated band mass of 1.1 free-electron masses binds it by under 0.01 eV. (+1/0) is shallow: no deeper state of its electron was found, and a hydrogen-like model with a calculated band mass of 1.1 free-electron masses binds it by under 0.01 eV. No negative state was found to be stable in the gap.", "Counting from the valence-band top, the study from r²SCAN's energies, in HSE06's gap of 3.7 eV, has (+2/+1) shallow, under 0.01 eV from the conduction-band bottom by a hydrogen-like model; (+1/0) shallow, under 0.01 eV from the conduction-band bottom by a hydrogen-like model.", "At a charge of +2, its 2 nearest Nb (at first 1.86 to 1.97 Å away) move about 0.4 Å outwards.", "In DD-RSH-CAM some of the charge is in a band at a charge of +1, so that state is left out.", "At a charge of +2, DD-RSH-CAM leaves a force of 0.8 eV/Å, net of any in the perfect cell, on an atom, so that state might gain up to some tenths of an eV by relaxing.", "No run was made at a negative charge, since the search stops where PBEsol shows no level of the defect's own for more electrons, so such a state isn't ruled out.", "These further numbers aren't settled. A state at a charge of +1 isn't counted, since some of the charge is in a band. If it is counted, then by DD-RSH-CAM's own states, at +2 and +1, (+2/+1) lies 0.43 eV below the conduction-band bottom. The energy of so spread an electron depends on the cell. At its one k-point, the perfect crystal's lowest empty level lies 0.00 eV above the conduction-band bottom, and the electron gains up to 0.32 eV by exchange with itself.", "Another form of this crystal is 1 meV per atom lower, so this one may be unstable to a distortion that this supercell can't hold."]}, "run_times": {"this_property": ["Our DFT code, r²SCAN DFPT permittivity and Born charges with their ground state (35 atoms, 40 k-points, further k-points of its own for the field's response): 40 s on 16 vCPUs (AMD EPYC).", "Our DFT code, RPA@r²SCAN dielectric matrix at one q-point with its ground state (35 atoms, 3 k-points, 1,958 empty bands, 150 eV screening cutoff): 3.3 min on 16 vCPUs (AMD EPYC).", "Our DFT code, DD-RSH-CAM single point (35 atoms, 24 k-points): 4.0 min on 16 vCPUs (AMD EPYC).", "Our DFT code, DD-RSH-CAM's screened stand-in single point with band energies (35 atoms, 24 k-points, bands at 4 k-points): 6.6 min on 16 vCPUs (AMD EPYC).", "Our DFT code, r²SCAN single point (35 atoms, 24 k-points): 21 s on 4 vCPUs (AMD EPYC).", "Our DFT code, HSE06 single point with band energies (35 atoms, 24 k-points, bands at 4 k-points): 5.2 min on 16 vCPUs (AMD EPYC).", "Our DFT code, r²SCAN single point with band energies (35 atoms, 40 k-points, bands at 4 k-points): 15 s on 16 vCPUs (AMD EPYC).", "Our DFT code, r²SCAN DFPT Γ-point phonons, permittivity and Born charges with their ground state (35 atoms, 40 k-points, further k-points of its own for the field's response): 3.6 min on 16 vCPUs (AMD EPYC).", "pydefect, finite-size charge corrections, 14 runs: 2 to 8 s each on 4 vCPUs (AMD EPYC), summing to 47 s.", "Its runs, timed or not, include those on the perfect crystal, and the semilocal search for the defect's structures."]}}